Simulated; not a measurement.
{"formula": "KAm2NbO6", "space_group": "C2/m", "property": "electric field gradients and quadrupole couplings", "method": {"name": "r²SCAN", "program": "dft", "known_error": "In our tests on 74 crystals, none a known magnet or with a U, 83 quadrupole couplings lay typically 10% from the measured ones, but small ones can be far off, and in four salts with nearly degenerate d orbitals Fe's Mössbauer splittings were mostly 1.6 to 3 times too large."}, "notes": ["The gradients are for atoms at rest. Vzz is the tensor's principal value of largest size. A coupling is the size of eQVzz/h, for the isotope's tabulated quadrupole moment Q (Stone, IAEA, INDC(NDS)-0833, 2021). A site's number counts its element's sites in the structure's order.", "Spin–orbit coupling is left out, which can move the gradients at and beside Am. In our tests it moved some heavy elements' by next to nothing, and Bi's in Bi₂Se₃ by over half.", "The gradients are those of the magnetic state, whose order, uneven filling of the orbitals or slight distortion can give a site a gradient or an asymmetry that the structure's symmetry forbids. Where it makes a site's atoms differ, the largest is given. An NQR line leaves out the hyperfine field of that order, which would split it.", "The remaining notes are on the crystal's structure and ground state.", "Nearly all the compounds of Am from which the hull is built are copies of like elements' compounds, so a missing competing phase is likelier than usual.", "A partly filled 5f shell has several states in r²SCAN, and a calculation can end in one that is up to 0.1 eV per atom above the lowest, with another gap and another ranking of the magnetic orders. In our tests against measurement, r²SCAN bound trivalent americium too weakly, by about 0.8 eV for each Am atom, and tetravalent by 0.4. So it can make americium divalent where it really isn't.", "The ground state's moments on americium are the spins alone, without the orbital moments that spin–orbit coupling brings. In trivalent americium, the usual kind, the orbital moment cancels the spin, so americium may really have no moment.", "r²SCAN puts the filled 5f levels of americium too high and the empty ones too low, so the real gap may be much wider than r²SCAN's, as it was by 1.5 to 2 eV in our tests of three dioxides.", "The ground state's band edges weren't searched for again with spin–orbit coupling, so its gap with that may be too wide. The ground state's two gaps alone don't show whether spin–orbit coupling has inverted the bands.", "With spin–orbit coupling a gap in r²SCAN is usually too narrow, unless the bands are inverted, so it needn't be nearer the real one than the gap without.", "r²SCAN can choose the wrong magnetic order, or give one to a crystal that really has none."], "caution": "Some of these results are doubtful; see the notes after them.", "values": {"sites": {"K": {"Vzz_1e21_V_per_m2": 2.3, "asymmetry": 0.52, "isotope": "39K", "quadrupole_coupling_size_MHz": 3.35, "highest_NQR_line_MHz": 1.75}, "Am1": {"Vzz_1e21_V_per_m2": null}, "Am2": {"Vzz_1e21_V_per_m2": null}, "Nb": {"Vzz_1e21_V_per_m2": 8.61, "asymmetry": 0.01, "Vzz_axis": "towards a neighbouring O", "isotope": "93Nb", "quadrupole_coupling_size_MHz": 66.6, "highest_NQR_line_MHz": 11.1}, "O1": {"Vzz_1e21_V_per_m2": -0.81, "asymmetry": 0.27, "isotope": "17O", "quadrupole_coupling_size_MHz": 0.5, "highest_NQR_line_MHz": 0.148}, "O2": {"Vzz_1e21_V_per_m2": -1.32, "asymmetry": 0.75, "isotope": "17O", "quadrupole_coupling_size_MHz": 0.817, "highest_NQR_line_MHz": 0.225}, "O3": {"Vzz_1e21_V_per_m2": 1.7, "asymmetry": 0.63, "isotope": "17O", "quadrupole_coupling_size_MHz": 1.05, "highest_NQR_line_MHz": 0.296}, "O4": {"Vzz_1e21_V_per_m2": 1.84, "asymmetry": 0.89, "isotope": "17O", "quadrupole_coupling_size_MHz": 1.14, "highest_NQR_line_MHz": 0.307}}}, "structure": {"cell": {"a": 12.511, "b": 5.665, "c": 8.746, "beta": 105.95}, "sites": [["K", "4i", 0.1157, 0, 0.4798], ["Am", "4i", 0.1302, 0, 0.93], ["Am", "4i", 0.4112, 0, 0.796], ["Nb", "4i", 0.3412, 0, 0.2947], ["O", "4g", 0, 0.2494, 0], ["O", "4i", 0.3259, 0, 0.4973], ["O", "8j", 0.0469, 0.2666, 0.7106], ["O", "8j", 0.2354, 0.2361, 0.166]], "relaxed_in": "r²SCAN", "starting_structure": "a guess, made by putting other elements into another crystal's structure, with its cell estimated from like compounds, by learned potentials and a fit to DFT's volumes"}, "ground_state": {"method": "r²SCAN", "program": "dft", "energy_above_hull_meV_per_atom": 0, "magnetic_order": "antiferromagnetic"}, "notes_on_the_results": {"notes": ["In 10²¹ V/m², Vzz comes out as +6.07 (asymmetry 0.31) at Am1 and +11.7 (asymmetry 0.56) at Am2. That isn't given as a value, since the f shell may be partly filled, and this calculation can't be relied on for which of its orbitals are filled.", "By Löwdin's projections, Nb's d orbitals hold 3.16 electrons, and dxy + dx²−y² − (dxz + dyz)/2 − dz² is −0.12, with z along the axis of Vzz. These counts move charge from anions to cations, so they compare only between sites with like neighbours, and to about 0.03 electron. A positive imbalance makes Vzz more positive, but uneven p orbitals, which aren't counted, often outweigh it.", "Where the asymmetry is near 1, Vzz's sign and axis say little."]}, "run_times": {"this_property": ["r²SCAN single point with electric field gradients (40 atoms, 80 k-points, spin-polarised): 2.7 min on 16 vCPUs (Intel Xeon).", "r²SCAN single point (40 atoms, 80 k-points, spin-polarised): 4.3 min on 16 vCPUs (Intel Xeon).", "Together these used 1.8 vCPU-hours."]}}